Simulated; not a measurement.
{"formula": "CsLiAm2O4", "space_group": "Cmcm", "property": "plasma frequency and Fermi velocity", "method": {"name": "r²SCAN", "program": "The DFT code and BoltzTraP2 26.3.1", "known_error": "In our tests on 28 metals, its plasma frequencies missed the measured ones by 13% in the median and were mostly too high, most of all in the magnets Fe and FeSn, at 1.7 and 2.6 times the measured."}, "notes": ["BoltzTraP2 interpolated the bands from 404 irreducible k-points. The sums over the Fermi surface are at 300 K, without spin–orbit coupling. The plasma frequency is Drude's, unscreened. All electrons are taken to have one mean free path λ, which isn't calculated. Correlations that make electrons heavier are left out.", "In reality an actinide's 5f bands are much changed by spin–orbit coupling and by correlation, which are left out, so these figures are only a rough guide wherever those bands reach the Fermi level.", "These are the figures of the magnetic order that is given, and can change much with that order.", "The remaining notes are on the crystal's structure and ground state.", "Nearly all the compounds of Am from which the hull is built are copies of like elements' compounds, so a missing competing phase is likelier than usual.", "A partly filled 5f shell has several states in r²SCAN, and a calculation can end in one that is up to 0.1 eV per atom above the lowest, with another gap and another ranking of the magnetic orders. In our tests against measurement, r²SCAN bound trivalent americium too weakly, by about 0.8 eV for each Am atom, and tetravalent by 0.4. So it can make americium divalent where it really isn't.", "The ground state's moments on americium are the spins alone, without the orbital moments that spin–orbit coupling brings. In trivalent americium, the usual kind, the orbital moment cancels the spin, so americium may really have no moment.", "r²SCAN can give a metal moments that are too large, or that the real one lacks, and can choose the wrong order."], "caution": "Some of these results are doubtful; see the notes after them.", "values": {"plasma_frequency_eV": 0.34, "rms_fermi_velocity_1e5_m_per_s": 0.74, "resistivity_times_mean_free_path_1e-16_ohm_m2": 345, "lowest_plasma_frequency_eV": 0.3, "highest_plasma_frequency_eV": 0.4, "resistivity_times_mean_free_path_along_best_axis_1e-16_ohm_m2": 312, "resistivity_times_mean_free_path_along_worst_axis_1e-16_ohm_m2": 387, "spin_polarisation_of_current_percent": 100}, "structure": {"cell": {"a": 3.612, "b": 12.193, "c": 11.903}, "sites": [["Cs", "4c", 0, 0.1008, 0.25], ["Li", "4c", 0, 0.821, 0.25], ["Am", "8f", 0, 0.3684, 0.0556], ["O", "4a", 0, 0, 0], ["O", "4c", 0, 0.3884, 0.25], ["O", "8f", 0, 0.241, 0.5974]], "relaxed_in": "r²SCAN", "starting_structure": "a guess, made by putting other elements into another crystal's structure, with its cell estimated from like compounds, by learned potentials and a fit to DFT's volumes"}, "ground_state": {"method": "r²SCAN", "program": "dft", "energy_above_hull_meV_per_atom": 0, "magnetic_order": "ferromagnetic"}, "notes_on_the_results": {"notes": ["The plasma frequency is 0.40 eV along b, 0.33 along a and 0.30 along c, with a root mean square of 0.34.", "The resistivity times λ is 312 × 10⁻¹⁶ Ω m² along b, 342 along a and 387 along c, with a harmonic mean of 345.", "The mean plasma frequency is 0.34 eV for the majority spin and 0.00 eV for the minority spin, which add in squares. In these sums the two spins have 0.14 and 0.00 states per eV and atom. With one relaxation time, the current's spin polarisation is 100%, in favour of the majority spin.", "In this method it has few carriers, whose number rests on a slight overlap of the bands, so these figures are only rough.", "The remaining notes are on the crystal's structure and ground state.", "r²SCAN puts the filled 5f levels of americium too high and the empty ones too low, which can close a gap, and then makes its magnetic order unreliable. Such salts are usually insulators, so the real crystal may well have a gap.", "Spin–orbit coupling takes the ground state's density of states at the Fermi level from 0.24 to 0.29 per eV per atom."]}, "run_times": {"this_property": ["r²SCAN single point with band energies, 5 runs (16 atoms, 324 k-points, spin-polarised): from 60 s to 2.7 min (both of those: bands at 320 k-points) on 16 vCPUs, summing to 7.4 min.", "BoltzTraP2, band interpolation and Boltzmann transport, 3 runs (16 atoms, 11 bands): from 4 s (147 irreducible k-points) to 5 s (404 irreducible k-points) on 4 vCPUs (Intel Xeon), summing to 14 s.", "Together these used 2.0 vCPU-hours."]}}